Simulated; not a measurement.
{"formula": "HoPt2", "space_group": "Fd-3m", "property": "surface energy and work function", "of": {"face": "(1 1 0)", "terminations": ["Pt, with HoPt at 1.35 Å beneath it as cut", "HoPt, with Pt at 1.35 Å beneath it as cut"]}, "method": {"name": "r²SCAN on a slab", "program": "our DFT code", "known_error": "In our r²SCAN tests, work functions were 0.2 eV too low on average and up to 0.7 (37 faces of 16 crystals), and five elements' mean surface energies within 21% of measurement; compounds' are untested."}, "notes": ["The surface stress is rough: in our test on one face of a metal, it went from 0.8 to 1.9 N/m with the mesh and the thickness.", "The cut breaks 34.2 Ho–Pt (3.16 Å), 14.6 Pt–Pt (2.69 Å) and 4.9 Ho–Ho (3.30 Å) bonds per nm², for the two new faces together.", "The slab's two sides differ, so its energy and stress are their means, and any pair of numbers is in the order of the terminations.", "The slab is bare and stoichiometric. A learned potential (PET-OMat) chose its cut and starting positions, from which r²SCAN relaxed it, with its middle held. A reconstruction may have been missed, and no other thickness was tried.", "The values leave out spin–orbit coupling.", "The remaining notes are on the crystal's structure and ground state.", "A real form can lie above another if it is made at high pressure or temperature. DFT can also misrank two forms, as r²SCAN puts rutile above anatase, and hcp Co above bcc.", "Ho is calculated as trivalent, with its 4f electrons held in the core, so their moment and levels are left out. Its PAW file is pslibrary's, regenerated with an added f projector that was set by agreement with VASP.", "The ground state's values with spin–orbit coupling are our DFT code's without it, plus the changes that VASP finds in r²SCAN, since our DFT code can't add it with our PAW files that hold 4f electrons in the core."], "structure": {"origin_choice": 2, "cell": {"a": 7.614}, "sites": [["Ho", "8a", 0.125, 0.125, 0.125], ["Pt", "16d", 0.5, 0.5, 0.5]], "relaxed_in": "r²SCAN", "starting_structure": "a measured one from the Crystallography Open Database", "slab": {"atoms": 30, "thickness_A": 13.5, "surface_cell": {"a": 5.38, "b": 7.61, "gamma": 90.0}}}, "values": {"mean_surface_energy_J_per_m2": 1.6, "work_function_eV": [4.37, 3.38], "mean_tensile_surface_stress_averaged_over_directions_N_per_m": 0.1, "outer_atoms_move_out_from_slab_middle_A": [{"Pt": -0.17}, {"Ho": -0.19, "Pt": -0.46}]}, "ground_state": {"method": "r²SCAN", "program": "our DFT code", "energy_above_hull_meV_per_atom": 61, "magnetic_order_without_4f_moments": "none"}, "notes_on_the_results": {"notes": ["Another cut of this face gives 1.53 J/m².", "The remaining notes are on the crystal's structure and ground state.", "The crystal lies 61 meV per atom above another structure of this formula, one built by analogy in space group Cmcm."]}, "run_times": {"this_property": ["The learned potential PET-OMat, first guess at the structure, which DFT may not use (6 atoms): 6 s on 4 vCPUs (AMD EPYC).", "The learned potential PET-OMat, screening and relaxations of candidate slabs, 3 runs (at most 112 atoms): from 64 s (1 face) to 4.8 min (7 faces) on 16 vCPUs, summing to 7.8 min.", "Our DFT code, r²SCAN relaxation in a fixed cell, 6 runs (cell with vacuum): from 32 s (24 atoms, 49 k-points, 5 steps) to 4.9 min (48 atoms, 28 k-points, 9 steps) on 16 vCPUs (Intel Xeon), summing to 11 min.", "Our DFT code, r²SCAN single point, 8 runs: from 33 s (12 atoms, 1,152 k-points) to 4.7 min (48 atoms, 66 k-points, cell with vacuum) on 16 vCPUs (Intel Xeon), summing to 14 min.", "Our DFT code, r²SCAN single point, 2 runs (6 atoms): 62 s (1,815 k-points) and 3.7 min (2,200 k-points) on 4 vCPUs (Intel Xeon).", "Together these used 9.1 vCPU-hours.", "These runs were for 6 cuts of its faces together."]}}